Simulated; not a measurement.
{"formula": "Ti3S", "space_group": "P4_2/n", "property": "orbital make-up of the electronic states", "method": {"name": "r²SCAN, with Löwdin's projections of the states", "program": "our DFT code", "known_error": "In our tests on 61 crystals, our DFT code and VASP agreed within 0.05 eV on a centre and 1 point on a share nine times in ten, but another choice of orbitals often changes a share by 10 to 60% of itself, and typically moves a centre by 0.1 eV, or by 0.3 for an early metal's d and 0.7 for a metal's p."}, "notes": ["Our DFT code projects the states on free atoms' orbitals, made orthogonal by Löwdin's method, and our own script averages over energy, so counts and shares are approximate.", "A shell's centre is the mean energy of the middle 80% of its filled states, over all its element's atoms, and its marks are the means around their 10% and 90% points. Its count includes its share of the bonds, so a formally empty shell has one too.", "Energies are from the Fermi level, and states are counted down to −17 eV. A shell may have gaps between its marks, so its centre is a mean and needn't be a level. Weight in a distant band can pull a mark far out, and the centre too.", "Densities of states are of both spins, and are converged to about 5%, except beside narrow peaks and in dips. Those at the Fermi level are averaged over about 0.1 eV, so beside a steep edge they take in its tail.", "The rest of the states lies in shells that aren't named, such as most elements' outer s, or in no orbital, as between the atoms. Most metals' empty p shells aren't projected on, so their neighbours' counts and shares take in part of that weight."], "caution": "The crystal's structure or ground state is in some doubt; see the notes after the results.", "values": {"filled_shells": {"Ti 3d": {"electrons_per_atom": 3.1, "centre_eV": -1.55, "lower_mark_eV": -5.3, "upper_mark_eV": -0.4}, "S 3p": {"electrons_per_atom": 4.5, "centre_eV": -6.41, "lower_mark_eV": -7.4, "upper_mark_eV": -5.1}}, "states_at_the_fermi_level_per_eV_per_atom": 0.71, "mean_states_per_eV_per_atom_in_ranges_from_the_fermi_level": {"−1.5 to 0 eV": 0.99, "−0.3 to 0 eV": 0.71, "0 to 0.3 eV": 0.79, "0 to 1.5 eV": 0.89}, "shares_at_the_fermi_level_percent": {"Ti 3d": 88, "S 3p": 1, "the rest": 10}, "states_at_the_fermi_level_per_eV_per_atom_of_its_element": {"Ti 3d": 0.84, "S 3p": 0.039}}, "structure": {"origin_choice": 2, "cell": {"a": 9.79, "c": 4.963}, "sites": [["Ti", "8g", 0.0347, 0.5692, 0.2321], ["Ti", "8g", 0.1102, 0.2222, 0.0316], ["Ti", "8g", 0.1442, 0.6641, 0.705], ["S", "8g", 0.0431, 0.2108, 0.5383]], "relaxed_in": "r²SCAN", "starting_structure": "a guess, made by putting other elements into another crystal's structure, and relaxing or resizing it with learned potentials"}, "ground_state": {"method": "r²SCAN", "program": "our DFT code", "energy_above_hull_meV_per_atom": 5, "magnetic_order": "antiferromagnetic", "kind_of_order_is_decided_in_this_method": false}, "notes_on_the_results": {"notes": ["Within 1.5 eV of the Fermi level the density of states, per eV and atom and averaged over about 0.1 eV, is highest (1.24) at −1.10 eV. Within 1.5 eV of the Fermi level it is lowest (0.68) at −0.30 eV.", "The remaining notes are on the crystal's structure and ground state.", "The crystal lies 5 meV per atom above another structure of this formula, one from Alexandria in space group Cmcm.", "The magnetic order is undecided, since the lowest states are too close to rank with confidence. Only some starts reach its moments, and DFT often gives such a metal moments that the real one lacks, so this one's may not be real."]}, "run_times": {"this_property": ["Our DFT code, r²SCAN single point with density of states (32 atoms, 112 k-points, 637-point k-mesh for the density of states, spin-polarised): 7.6 min on 16 vCPUs (AMD EPYC)."]}}